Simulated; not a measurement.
{"formula": "CaRhIrGa2", "space_group": "P4/nmm", "property": "Mössbauer parameters", "of": {"nucleus": "193Ir"}, "method": {"name": "r²SCAN", "program": "dft", "known_error": "These runs use's own PAW data, which differ from the ground state's."}, "notes": ["Spin–orbit coupling is left out, which can move the gradients at and beside Ir. In our tests it moved some heavy elements' by next to nothing, and Bi's in Bi₂Se₃ by over half."], "structure": {"origin_choice": 2, "cell": {"a": 4.261, "c": 9.978}, "sites": [["Ca", "2c", 0.25, 0.25, 0.24], ["Rh", "2a", 0.75, 0.25, 0], ["Ir", "2c", 0.25, 0.25, 0.6302], ["Ga", "2b", 0.75, 0.25, 0.5], ["Ga", "2c", 0.25, 0.25, 0.8771]], "relaxed_in": "r²SCAN", "starting_structure": "a calculated one from the Open Quantum Materials Database"}, "values": {"sites": {"Ir": {"isomer_shift_mm_per_s": 1.16, "quadrupole_splitting_mm_per_s": -0.75, "Vzz_1e21_V_per_m2": -4.86, "asymmetry": 0, "Vzz_axis": "along c (towards a neighbouring Ga)"}}}, "ground_state": {"method": "r²SCAN", "program": "dft", "energy_above_hull_meV_per_atom": 0, "magnetic_order": "none"}, "notes_on_the_results": {"notes": ["The parameters are for atoms at rest. Velocities are for the γ ray of 73 keV. The splitting has the sign of eQVzz, for the ground level's tabulated quadrupole moment Q of +751 mb (Stone, IAEA, INDC(NDS)-0833, 2021).", "By Löwdin's projections in the DFT code, Ir's d orbitals hold 8.25 electrons, and dxy + dx²−y² − (dxz + dyz)/2 − dz² is +0.02, with z along the axis of Vzz. These counts move charge from anions to cations, so they compare only between sites with like neighbours, and to about 0.03 electron. A positive imbalance makes Vzz more positive, but uneven p orbitals, which aren't counted, often outweigh it.", "The isomer shift is against Ir metal, from the density at the nucleus by a straight line that is fitted to the measured shifts of 7 sites. So few sites make the known error itself unsure, and five of them are complex ions, which we calculated in salts of our own choice."]}, "run_times": {"this_property": ["r²SCAN single point with electric field gradients (10 atoms, 2,250 k-points): 1.7 min on 4 vCPUs (Intel Xeon).", "r²SCAN single point with electric field gradients on a coarser k-mesh as a check (10 atoms, 1,024 k-points): 58 s on 4 vCPUs (Intel Xeon).", "r²SCAN single point (10 atoms, 486 k-points): 31 s on 4 vCPUs (AMD EPYC).", "Together these used 13 vCPU-minutes."]}}